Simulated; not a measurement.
{"formula": "Ag2HgSnSe4", "space_group": "Pmn2_1", "property": "plasma frequency and Fermi velocity", "method": {"name": "r²SCAN+rVV10", "program": "The DFT code and BoltzTraP2 26.3.1", "known_error": "In our tests on 28 metals, its plasma frequencies missed the measured ones by 13% in the median and were mostly too high, most of all in the magnets Fe and FeSn, at 1.7 and 2.6 times the measured."}, "notes": ["The remaining notes are on the crystal's structure and ground state.", "r²SCAN+rVV10 puts Cu's and Ag's filled d levels too high, so such a compound's gap is typically 0.6 to 1.1 eV too narrow, and can close."], "caution": "Some of these results are doubtful; see the notes after them.", "values": {"plasma_frequency_eV": null, "rms_fermi_velocity_1e5_m_per_s": null, "resistivity_times_mean_free_path_1e-16_ohm_m2": null}, "structure": {"cell": {"a": 8.389, "b": 7.449, "c": 7.073}, "sites": [["Ag", "4b", 0.2438, 0.1795, 0], ["Hg", "2a", 0, 0.3515, 0.47], ["Sn", "2a", 0, 0.6681, 0.9794], ["Se", "2a", 0, 0.3491, 0.853], ["Se", "2a", 0, 0.6825, 0.3411], ["Se", "4b", 0.2555, 0.1562, 0.3665]], "relaxed_in": "r²SCAN+rVV10", "starting_structure": "a measured one from the Crystallography Open Database"}, "ground_state": {"method": "r²SCAN+rVV10", "program": "dft", "energy_above_hull_meV_per_atom": 14, "magnetic_order": "none"}, "notes_on_the_results": {"notes": ["BoltzTraP2 interpolated the bands from 1458 irreducible k-points. The sums over the Fermi surface are at 300 K, without spin–orbit coupling. The plasma frequency is Drude's, unscreened. All electrons are taken to have one mean free path λ, which isn't calculated. Correlations that make electrons heavier are left out. The figures below failed a check, so they are only a guide, and aren't given as values.", "The plasma frequency is 0.24 eV along a, 0.17 along c and 0.15 along b, with a root mean square of 0.19. The root-mean-square velocity is 3.80 × 10⁵ m/s.", "The resistivity times λ is 3800 × 10⁻¹⁶ Ω m² along a, 7900 along c and 11000 along b, with a harmonic mean of 6100. A product of over 999 isn't given as a value, since it is only rough, and the k-mesh's noise can make it far too low.", "With under 0.02 states per eV and atom at the Fermi level the sums are unsure, since the k-meshes may miss or misjudge such small pockets of carriers. The valence and conduction bands overlap by next to nothing, if at all, so the number of carriers depends strongly on the temperature.", "These figures aren't settled: between the two densest k-meshes that were used, the lowest, the middle and the highest plasma frequency differ by 0.00, 0.01 and 0.03 eV, and their root mean square by 9%.", "A plasma frequency under 0.2 eV may be mostly the k-mesh's noise.", "These figures fail our check of the slopes at some points, where the interpolated ones are about 11% too shallow."]}, "run_times": {"this_property": ["r²SCAN+rVV10 single point with band energies, 10 runs (16 atoms, 120 k-points): from 41 s (bands at 45 k-points) to 7.9 min (bands at 729 k-points) on 16 vCPUs, summing to 35 min.", "BoltzTraP2, band interpolation and Boltzmann transport, 5 runs (16 atoms, 5 bands): from 2 s (96 irreducible k-points) to 14 s (1,458 irreducible k-points) on 4 vCPUs (AMD EPYC), summing to 25 s.", "Together these used 9.3 vCPU-hours."]}}